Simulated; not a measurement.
{"formula": "Ba2Ag", "space_group": "C2/m", "property": "magnetic ground state among collinear orders", "method": {"name": "r²SCAN", "program": "dft", "known_error": "On metals with no moment on V to Ni or in an f shell in our tests, it told rightly whether a magnet has a net moment or is an antiferromagnet in 4 of 7, gave moments to 7 of 18 that have no magnetic order, and made weak magnets' moments several times too large. Its competing phases and elements may have used any of our builds. Put on one zero, their energies agreed within 0.13 meV per atom in nine of ten, but about one magnetic run in fifty ended in another state."}, "notes": ["The moments are spins alone, and a site's is that within a sphere whose radius is about 0.4 of its atom's shortest bond.", "A label such as Ba2 counts that element's sites, in the structure's order.", "The polarisation is averaged over about 0.1 eV."], "caution": "Some of these results are doubtful; see the notes after them.", "structure": {"cell": {"a": 15.395, "b": 4.535, "c": 10.179, "beta": 128.55}, "sites": [["Ba", "4i", 0.0872, 0, 0.3988], ["Ba", "4i", 0.3314, 0, 0.9252], ["Ag", "4i", 0.39, 0, 0.3251]], "relaxed_in": "r²SCAN", "starting_structure": "a calculated one from the Alexandria database"}, "values": {"magnetic_order": "ferromagnetic", "kind_of_order_is_decided_in_this_method": false, "net_moment_μB_per_formula_unit": 0.16, "magnetisation_T": 0.014, "site_moments_μB": {"Ba2": 0.03}, "spin_polarisation_at_fermi_level_percent": 1, "list_of_orders": [{"order": "parallel spins", "energy_meV_per_magnetic_atom": -20}, {"order": "no moments", "energy_meV_per_magnetic_atom": 0}]}, "ground_state": {"method": "r²SCAN", "program": "dft", "energy_above_hull_meV_per_atom": 3}, "notes_on_the_results": {"notes": ["By their coarse meshes of k-points, the list's energies can be several meV off.", "The magnetic order is undecided, since no order with opposed spins was tried. The values are for parallel spins. DFT often gives a metal weak moments that the real one lacks, so this one's may not be real.", "This is the lowest state found from two collinear starts. The list's distances and energies, per magnetic atom, are from rougher runs with fewer k-points, on the structure relaxed from parallel spins. With the two compared states relaxed and with the full k-points, the best other state lies 32 meV per magnetic atom higher. Most of the moment lies outside the spheres of the atoms that count as magnetic, so these energies aren't couplings between those atoms' spins. The atoms that count as magnetic here are half of the Ba."]}}